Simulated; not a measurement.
{"formula": "C17H13N3OS", "space_group": "P2_1/m", "property": "spin–orbit splittings at the band edges", "method": {"name": "r²SCAN with spin–orbit coupling", "program": "dft", "known_error": "In our tests on 11 semiconductors with no atom heavier than tellurium, r²SCAN's split-off energies were typically 5% under the measured ones (in Carrier and Wei, arXiv:cond-mat/0403409), while its gaps are usually too narrow, and its spin splittings have had only one test against measurement (Sakano et al., arXiv:1205.3005)."}, "notes": ["The bands, and so the gap, were made self-consistent with spin–orbit coupling, with no atom moved.", "The crystal has an inversion, which with time reversal keeps every level twofold, so no band's spins are split.", "Coordinates of k are in the reciprocal axes of the conventional cell.", "The remaining notes are on the crystal's structure and ground state.", "In a crystal of molecules, the gap in r²SCAN+rVV10 was typically 35 to 45% narrower than by G₀W₀ in our tests."], "values": {"r²SCAN_gap_without_the_coupling_eV": 2.03, "r²SCAN_gap_with_the_coupling_eV": 2.03, "valence_top_at": "zone-boundary point k = (0.5, 0, −0.5)", "conduction_bottom_at": "Γ", "valence_spin_splitting_meV": 0, "valence_spin_splitting_coefficient_α_eV_Å": 0, "conduction_spin_splitting_meV": 0, "conduction_spin_splitting_coefficient_α_eV_Å": 0}, "structure": {"cell": {"a": 10.217, "b": 6.697, "c": 10.496, "beta": 102.38}, "sites": [["C", "2e", 0.0102, 0.25, 0.0379], ["C", "2e", 0.015, 0.25, 0.1716], ["C", "2e", 0.1302, 0.25, 0.993], ["C", "2e", 0.1396, 0.25, 0.2566], ["C", "2e", 0.2545, 0.25, 0.0783], ["C", "2e", 0.258, 0.25, 0.2111], ["C", "2e", 0.5258, 0.25, 0.8344], ["C", "2e", 0.6611, 0.25, 0.8266], ["C", "2e", 0.6964, 0.25, 0.4888], ["C", "2e", 0.7002, 0.25, 0.7084], ["C", "2e", 0.7608, 0.25, 0.9485], ["C", "2e", 0.835, 0.25, 0.6998], ["C", "2e", 0.8414, 0.25, 0.5644], ["C", "2e", 0.9309, 0.25, 0.814], ["C", "2e", 0.9471, 0.25, 0.508], ["C", "4f", 0.3412, 0.5622, 0.5909], ["H", "2e", 0.0494, 0.25, 0.5636], ["H", "2e", 0.1436, 0.25, 0.3606], ["H", "2e", 0.3447, 0.25, 0.0401], ["H", "2e", 0.3539, 0.25, 0.2798], ["H", "2e", 0.6378, 0.25, 0.0595], ["H", "2e", 0.9325, 0.25, 0.4029], ["H", "2e", 0.9221, 0.25, 0.2044], ["H", "4f", 0.2868, 0.5559, 0.6697], ["H", "4f", 0.3169, 0.0707, 0.5303], ["H", "4f", 0.4483, 0.5602, 0.6338], ["O", "2e", 0.6164, 0.25, 0.5925], ["N", "2e", 0.4148, 0.25, 0.8446], ["N", "2e", 0.7383, 0.25, 0.0642], ["N", "2e", 0.8968, 0.25, 0.9342], ["S", "2e", 0.1006, 0.25, 0.8235]], "relaxed_in": "r²SCAN+rVV10", "starting_structure": "a measured one from the Crystallography Open Database"}, "ground_state": {"method": "r²SCAN+rVV10", "program": "dft", "energy_above_hull_meV_per_atom": 250, "magnetic_order": "none"}, "notes_on_the_results": {"notes": ["Without the coupling, neither edge is a threefold level that lies clear of the other bands, so no split-off energy is given."]}, "run_times": {"this_property": ["r²SCAN single point, 2 runs (70 atoms): 7 s (18 k-points) and 48 s (54 k-points) on 16 vCPUs.", "r²SCAN single point with band energies, 2 runs (70 atoms, 18 k-points): 13 s (bands at 27 k-points) and 20 s (bands at 51 k-points) on 16 vCPUs (AMD EPYC).", "r²SCAN+SOC single point with band energies (70 atoms, 18 k-points, with a search for the band edges over many further k-points): 27 s on 16 vCPUs (AMD EPYC).", "Together these used 31 vCPU-minutes."]}}